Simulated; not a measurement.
{"formula": "CaTiSiO5", "space_group": "C2/c", "property": "relaxed structure and ground state", "method": {"name": "RPBE", "program": "dft", "in_general": "The crystal is relaxed with density functional theory in a plane-wave PAW code, using RPBE, a GGA functional, with spin. DFT starts from a learned potential's guess (PET-MAD or PET-OMat) where that lies near the starting structure, and from the starting structure too where the guess goes far. A few collinear magnetic orders are tried wherever a moment survives, and the relaxation keeps the starting symmetry unless such an order lowers it. All this is at 0 K, for perfectly ordered crystals, without zero-point energy, spin–orbit coupling, a Hubbard U or long-range dispersion forces."}, "values": {"volume_Å3_per_atom": 12.23, "density_g_per_cm3": 3.33, "formation_energy_eV_per_atom": -2.865, "band_gap_eV": 2.91, "least_direct_gap_eV": 3.0, "magnetic_order": "none"}, "structure": {"cell": {"a": 6.758, "b": 8.826, "c": 7.197, "beta": 114.28}, "sites": [["Ca", "4e", 0, 0.3269, 0.25], ["Ti", "4a", 0, 0, 0], ["Si", "4e", 0, 0.6792, 0.25], ["O", "4e", 0, 0.0671, 0.25], ["O", "8f", 0.0952, 0.2146, 0.614], ["O", "8f", 0.1869, 0.4379, 0.9041]], "relaxed_in": "RPBE", "starting_structure": "a calculated one from the Materials Project", "before_relaxation": {"space_group": "C2/c", "cell": {"a": 6.637, "b": 8.791, "c": 7.118, "beta": 113.81}, "sites": [["Ca", "4e", 0, 0.3293, 0.25], ["Ti", "4a", 0, 0, 0], ["Si", "4e", 0, 0.6809, 0.25], ["O", "4e", 0, 0.0692, 0.25], ["O", "8f", 0.1004, 0.2129, 0.6161], ["O", "8f", 0.1856, 0.4358, 0.9088]]}}, "measured": ["Measured at 298 K, in space group P2_1/c: a = 6.562 Å, b = 8.714 Å, c = 7.068 Å and β = 113.82° (Taylor and Brown, American Mineralogist 61, 435, 1976; COD 9000509). The relaxed volume is 5.8% larger. The relaxed crystal is more symmetric than the measured one: its cell's shape differs by strains of up to 1.1%, and its atoms are displaced by up to 0.10 Å. The measured crystal has twice as many atoms in its primitive cell."], "notes_on_the_results": {"notes": ["Relaxed CaTiSiO₅: space group C2/c, 16 atoms in the primitive cell, 12.23 Å³ per atom, 3.33 g/cm³", "Neighbours: Ca has 7 O at 2.29 to 2.62 Å. Ti has 6 O (2 at 1.89, 2 at 2.01 and 2 at 2.06 Å) [TiO₆ octahedron]. Si has 4 O at 1.66 Å [SiO₄ tetrahedron, angles 103 to 112°]. O1 has 2 Ti at 1.89 Å (144° apart) and 1 Ca at 2.29 Å. O2 has 1 Si at 1.66 Å, 1 Ti at 2.06 Å (Si–O–Ti 128°) and 2 Ca at 2.52 and 2.62 Å. O3 has 1 Si at 1.66 Å, 1 Ti at 2.01 Å (Si–O–Ti 144°) and 1 Ca at 2.45 Å. The shortest Ca–Si distance is 3.11 Å, Ti–Si 3.35 Å, Ca–Ti 3.40 Å, Ti–Ti 3.60 Å and Si–Si 3.99 Å.", "Formation energy: −2.865 eV per atom, from fcc Ca (space group Fm-3m), hcp Ti (space group P6_3/mmc), Si (space group Fd-3m) and O₂ molecules.", "Magnetism: no moments survive from a start with parallel spins.", "Band gap (RPBE): 2.91 eV, indirect, from a point near k = (0.4, 0.03, −0.21) to Γ. The least direct gap is 3.00 eV, at a point near k = (0.29, 0, −0.03). Here k is in the reciprocal axes of the conventional cell."]}, "run_times": {"this_calculation": ["The learned potential PET-MAD, first guess at the structure, which DFT may not use (16 atoms): 13 s on 4 vCPUs (AMD EPYC).", "RPBE single point, 2 runs (16 atoms): 34 s (48 k-points, spin-polarised) and 44 s (245 k-points) on 4 vCPUs (Intel Xeon).", "RPBE relaxation (16 atoms, 48 k-points, 7 steps): 55 s on 4 vCPUs (Intel Xeon).", "RPBE single point with band energies, 3 runs (16 atoms, 48 k-points): from 17 s (bands at 17 k-points) to 48 s (bands at 108 k-points) on 4 vCPUs (Intel Xeon), summing to 91 s.", "Together these used 16 vCPU-minutes."]}}